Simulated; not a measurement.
{"formula": "K6InS4", "space_group": "P6_3mc", "property": "relaxed structure and formation energy", "method": {"name": "r²SCAN+rVV10", "program": "dft"}, "notes": ["A learned potential took the relaxation's first steps, and DFT finished it. No distortion of lower symmetry was looked for, except any that an order of spins or orbitals brings, so the crystal may be unstable against one.", "The hull is built from a list of measured and predicted phases of these elements, in the same method. Most of those were relaxed by a learned potential and then loosely by DFT, which in a few left the potential's cell as it was.", "The states at the Fermi level are averaged over about 0.1 eV.", "A label such as K1 counts that element's sites, in the structure's order.", "The formation energy is relative to bcc K, fcc In and orthorhombic S₈.", "Our list of phases has no other structure of this formula, so none was compared."], "structure": {"cell": {"a": 10.219, "c": 7.49}, "sites": [["K", "6c", 0.136, 0.864, 0], ["K", "6c", 0.4716, 0.5284, 0.314], ["In", "2b", "1/3", "2/3", 0.7009], ["S", "2b", "1/3", "2/3", 0.0376], ["S", "6c", 0.1987, 0.8013, 0.5972]], "relaxed_in": "r²SCAN+rVV10", "before_relaxation": {"source": "a calculated one from the Alexandria database", "space_group": "P6_3mc", "cell": {"a": 10.334, "c": 7.714}, "sites": [["K", "6c", 0.1363, 0.8637, 0], ["K", "6c", 0.4686, 0.5314, 0.3235], ["In", "2b", "1/3", "2/3", 0.7125], ["S", "2b", "1/3", "2/3", 0.0445], ["S", "6c", 0.1979, 0.8021, 0.608]]}}, "values": {"formation_energy_eV_per_atom": -1.19, "energy_above_hull_meV_per_atom": 45, "cohesive_energy_eV_per_atom": 3.05, "band_gap_eV": 0.0, "states_at_fermi_level_per_eV_per_atom": 0.12, "unenhanced_sommerfeld_coefficient_mJ_per_K2_per_mol_of_atoms": 0.29, "density_g_per_cm3": 2.34, "volume_Å3_per_atom": 30.79, "magnetic_order": "none", "dimensions_of_bonding": 3, "is_polar": true, "nearest_neighbours_Å": {"In–S": 2.51, "K–S": 3.2}, "neighbours": {"K1": "4 S (2 at 3.20, 1 at 3.21 and 1 at 3.50 Å) [KS₄, with angles of 74, 101, 106 and 145°]", "K2": "6 S (3 at 3.21, 2 at 3.47 and 1 at 3.84 Å), 2 In at 3.55 and 3.79 Å and 2 K at 3.74 Å [KS₆ octahedron, uneven bonds, angles 68 to 101°]", "In": "4 S (3 at 2.51 and 1 at 2.52 Å) [InS₄ tetrahedron]", "S1": "1 In at 2.52 Å and 9 K (3 at 3.21, 3 at 3.50 and 3 at 3.84 Å)", "S2": "1 In at 2.51 Å and 7 K (2 at 3.20, 3 at 3.21 and 2 at 3.47 Å)"}, "lowest_mixture_of_other_formulas": [{"formula": "K2S", "space_group": "Fm-3m", "share_of_atoms": 0.524, "formation_energy_eV_per_atom": -1.27, "structure_is_from": "the Materials Project"}, {"formula": "K3InS3", "space_group": "C2/m", "share_of_atoms": 0.441, "formation_energy_eV_per_atom": -1.274, "structure_is_by_analogy": true}, {"formula": "KIn4", "space_group": "I4/mmm", "share_of_atoms": 0.035, "formation_energy_eV_per_atom": -0.237, "structure_is_from": "the Materials Project"}], "energy_above_that_mixture_meV_per_atom": 45}, "notes_on_the_results": {"notes": ["The relaxed crystal is itself among the listed phases, one from Alexandria.", "No moments survive from a start with parallel spins.", "Its Fermi level lies about 1.1 eV above a gap of about 2.4 eV, with 2 electrons between them for every 22 atoms."], "on_the_method": {"known_error": "On compounds with a large volume per atom in our tests, it missed measured formation enthalpies by 0.06 eV per atom and volumes by 1.7% on average. Its competing phases and elements may have used any of our builds. Put on one zero, their energies agreed within 0.13 meV per atom in nine of ten, but about one magnetic run in fifty ended in another state."}}, "run_times": {"relaxation_and_ground_state": ["The learned potential PET-MAD, first guess at the structure, which DFT may not use (22 atoms): 17 s on 4 vCPUs (Intel Xeon).", "r²SCAN+rVV10 single point (22 atoms, 3×3×3 k-mesh, spin-polarised): 70 s on 4 vCPUs (Intel Xeon).", "r²SCAN+rVV10 single point, 3 runs (22 atoms): from 13 s (175 k-points) to 27 s (80 k-points, spin-polarised, light settings) on 16 vCPUs (Intel Xeon), summing to 54 s.", "r²SCAN+rVV10 relaxation (22 atoms, 80 k-points, 5 steps): 34 s on 16 vCPUs (Intel Xeon).", "r²SCAN+rVV10 single point with band energies (22 atoms, 96 k-points, bands at 64 k-points): 41 s on 16 vCPUs (Intel Xeon).", "Together these used 40 vCPU-minutes."]}}